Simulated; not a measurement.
{"formula": "Cu2GeS3", "space_group": "Cc", "property": "an insulator's quasiparticle gap, as photoemission measures it", "method": {"name": "G₀W₀, starting from the crystal as relaxed in r²SCAN", "program": "dft", "settings": {"start": "r²SCAN"}, "as_run": ["G₀W₀ from r²SCAN, by the DFT code, on the structure that r²SCAN relaxed in the DFT code, with the screening's full dependence on frequency and without spin–orbit coupling or phonons."], "by_quantity": ["band gap, least direct gap: G₀W₀ from r²SCAN"], "in_general": "One step of many-body perturbation theory corrects a starting functional's band edges for screened exchange and correlation. Excitons, phonons and spin–orbit coupling, which usually lower absorption edges, are left out. Started from r²SCAN it averaged 0.1 eV above 24 simple solids' measured gaps, and started from HSE06 0.3, scattering by 0.2. Those tests extrapolated the basis, where this calculation takes the DFT code's correction for it, and their errors needn't hold where compact d or f levels form a band edge. The DFT code calculates the quasiparticle levels. Our own scripts extrapolate them in k-points, apply the DFT code's correction for the incomplete basis, interpolate the corrections onto the crystal's denser bands, and for heavy atoms may estimate spin–orbit coupling from its effect in r²SCAN."}, "notes": ["G₀W₀ from r²SCAN, by the DFT code, on the structure that r²SCAN relaxed in the DFT code, with the screening's full dependence on frequency and without spin–orbit coupling or phonons."], "caution": "Some of these results are doubtful; see the notes after them.", "structure": {"cell": {"a": 6.423, "b": 11.211, "c": 6.443, "beta": 109.05}, "sites": [["Cu", "4a", 0, 0.0848, 0], ["Cu", "4a", 0.0043, 0.2521, 0.4993], ["Ge", "4a", 0.02, 0.4126, 0.0186], ["S", "4a", 0.3796, 0.0824, 0.1328], ["S", "4a", 0.3807, 0.2471, 0.6259], ["S", "4a", 0.384, 0.4155, 0.1243]], "relaxed_in": "r²SCAN", "starting_structure": "a calculated one from the Materials Project"}, "values": {"band_gap_by_G₀W₀_from_r²SCAN_in_eV": 1.02, "least_direct_gap_by_G₀W₀_from_r²SCAN_in_eV": 1.02, "excess_of_the_least_direct_gap_over_the_band_gap_by_G₀W₀_from_r²SCAN_in_eV": 0}, "notes_on_the_results": {"notes": ["Band gap by G₀W₀: 1.02 eV, direct, at Γ.", "In r²SCAN, G₀W₀'s two edge states lie 0.43 eV apart. With bare exact exchange in place of r²SCAN's exchange and correlation they would lie 8.2 eV apart, so screening takes back 7.1 eV. The quasiparticles' weights Z are 0.68 at the top and 0.73 at the bottom.", "Convergence: 64 k-points, with the screening and the empty bands cut off at 100 eV, give an unconverged 0.69 eV between the final edge states. Extrapolating the mesh, from 27 and 64 points, changes that by +0.05 eV. The DFT code's own correction for the incomplete basis, taken from two further runs on that finer mesh, one without it and one with it and with the program's own choice of bands and screening cutoff, changes those states' separation by +0.28 eV. The numerical error is about ±0.25 eV, mostly from the basis. That error's share from the basis isn't measured for this crystal, but is taken as 40% of the correction, and at least 0.25 eV.", "The compact d levels of Cu converge very slowly with the basis in GW, so where they form a band edge, the gap rests on the DFT code's correction for that basis, and may be off by a few tenths of an eV. Spin–orbit coupling changes r²SCAN's gap by under 0.02 eV."], "on_the_method": {"caveats": ["The compact d levels of Cu converge very slowly with the basis in GW, so where they form a band edge, the gap rests on the DFT code's correction for that basis, and may be off by a few tenths of an eV.", "The numerical error is about ±0.25 eV, mostly from the basis. That error's share from the basis isn't measured for this crystal, but is taken as 40% of the correction, and at least 0.25 eV."], "uncertainty_of_the_calculation": {"band gap": "0.25 eV"}}}, "run_times": {"this_calculation": ["G₀W₀@r²SCAN quasiparticle energies with their ground state (12 atoms, 3×3×3 k-mesh, 568 bands, 100 eV screening cutoff): 28 s on 16 vCPUs (Intel Xeon).", "G₀W₀@r²SCAN quasiparticle energies with their ground state (12 atoms, 4×4×4 k-mesh, 568 bands, 100 eV screening cutoff): 60 s on 60 vCPUs (AMD EPYC).", "G₀W₀@r²SCAN quasiparticle energies without the basis correction, with their ground state (12 atoms, 4×4×4 k-mesh, 568 bands, 100 eV screening cutoff): 72 s on 16 vCPUs (Intel Xeon).", "G₀W₀@r²SCAN quasiparticle energies with the basis correction, with their ground state (12 atoms, 4×4×4 k-mesh, 365 bands, 100 eV screening cutoff): 76 s on 16 vCPUs (Intel Xeon).", "r²SCAN single point with band energies, 2 runs (12 atoms, 108 k-points): 13 s (bands at 1 k-point) and 20 s (bands at 27 k-points) on 4 vCPUs (AMD EPYC).", "r²SCAN+SOC single point with band energies (12 atoms, 80 k-points, with a search for the band edges over many further k-points): 22 s on 16 vCPUs (AMD EPYC).", "Together these used 1.9 vCPU-hours."]}}